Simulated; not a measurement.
{"formula": "Ba2Pt3RhO12", "space_group": "R-3m", "property": "plasma frequency and Fermi velocity", "method": {"name": "r²SCAN", "program": "The DFT code and BoltzTraP2 26.3.1", "known_error": "In our tests on 28 metals, its plasma frequencies missed the measured ones by 13% in the median and were mostly too high, most of all in the magnets Fe and FeSn, at 1.7 and 2.6 times the measured."}, "notes": ["BoltzTraP2 interpolated the bands from 1652 irreducible k-points. The sums over the Fermi surface are at 300 K, without spin–orbit coupling. The plasma frequency is Drude's, unscreened. All electrons are taken to have one mean free path λ, which isn't calculated. Correlations that make electrons heavier are left out.", "These are the figures of the magnetic order that is given, and can change much with that order.", "The remaining notes are on the crystal's structure and ground state.", "Without a U, r²SCAN can turn an insulating oxide or halide with moments into a metal.", "The magnetic orders were compared without spin–orbit coupling, which is strong on Pt and Rh, and can change which is lowest.", "r²SCAN can give a metal moments that are too large, or that the real one lacks, and can choose the wrong order."], "caution": "The crystal's structure or ground state is in some doubt; see the notes after the results.", "structure": {"cell": {"a": 7.032, "c": 17.333}, "sites": [["Ba", "6c", 0, 0, 0.3707], ["Pt", "9d", 0.5, 0, 0.5], ["Rh", "3a", 0, 0, 0], ["O", "18h", 0.1391, 0.8609, 0.1967], ["O", "18h", 0.1379, 0.8621, 0.9445]], "relaxed_in": "r²SCAN", "starting_structure": "a calculated one from the Alexandria database"}, "values": {"plasma_frequency_eV": 1.74, "rms_fermi_velocity_1e5_m_per_s": 2.45, "resistivity_times_mean_free_path_1e-16_ohm_m2": 42.7, "lowest_plasma_frequency_eV": 1.65, "highest_plasma_frequency_eV": 1.78, "resistivity_times_mean_free_path_along_best_axis_1e-16_ohm_m2": 41.0, "resistivity_times_mean_free_path_along_worst_axis_1e-16_ohm_m2": 46.7, "spin_polarisation_of_current_percent": -100}, "ground_state": {"method": "r²SCAN", "program": "dft", "energy_above_hull_meV_per_atom": 65, "magnetic_order": "ferromagnetic"}, "notes_on_the_results": {"notes": ["The plasma frequency is 1.78 eV in the ab plane and 1.65 along c, with a root mean square of 1.74.", "The resistivity times λ is 41.0 × 10⁻¹⁶ Ω m² in the ab plane and 46.7 along c, with a harmonic mean of 42.7.", "The mean plasma frequency is 0.01 eV for the majority spin and 1.74 eV for the minority spin, which add in squares. In these sums the two spins have 0.00 and 0.27 states per eV and atom. With one relaxation time, the current's spin polarisation is 100%, in favour of the minority spin.", "The remaining notes are on the crystal's structure and ground state.", "The Rh ions lie on a symmetry axis and, by a rough count from the net moment, may have their d level partly filled, and no run started from a Jahn–Teller distortion that alternates from ion to ion. So r²SCAN could have missed a gap that needs such a distortion, or an order of the orbitals or charges.", "Spin–orbit coupling takes the ground state's density of states at the Fermi level from 0.26 to 0.44 per eV per atom."]}, "run_times": {"this_property": ["r²SCAN single point with band energies, 12 runs (18 atoms, 392 k-points, spin-polarised): from 23 s (bands at 44 k-points) to 2.3 min (bands at 231 k-points) on 16 vCPUs (AMD EPYC), summing to 13 min.", "BoltzTraP2, band interpolation and Boltzmann transport, 5 runs (18 atoms, 10 bands): from 5 s (44 irreducible k-points) to 22 s (1,652 irreducible k-points) on 4 vCPUs (AMD EPYC), summing to 45 s.", "Together these used 3.5 vCPU-hours."]}}